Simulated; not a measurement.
{"formula": "Ca3Mg2Au4", "space_group": "C2/m", "property": "electric field gradients and quadrupole couplings", "method": {"name": "r²SCAN", "program": "dft", "known_error": "These runs use's own PAW data, which differ from the ground state's."}, "notes": ["The gradients are for atoms at rest. Vzz is the tensor's principal value of largest size. A coupling is the size of eQVzz/h, for the isotope's tabulated quadrupole moment Q (Stone, IAEA, INDC(NDS)-0833, 2021). A site's number counts its element's sites in the structure's order.", "Spin–orbit coupling is left out, which can move the gradients at and beside Au. In our tests it moved some heavy elements' by next to nothing, and Bi's in Bi₂Se₃ by over half."], "caution": "Some of these results are doubtful; see the notes after them.", "structure": {"cell": {"a": 12.11, "b": 4.328, "c": 9.073, "beta": 116.45}, "sites": [["Ca", "2a", 0, 0, 0], ["Ca", "4i", 0.3725, 0, 0.2952], ["Mg", "4i", 0.3236, 0, 0.6534], ["Au", "4i", 0.0777, 0, 0.4192], ["Au", "4i", 0.2897, 0, 0.9289]], "relaxed_in": "r²SCAN", "starting_structure": "a calculated one from the Alexandria database"}, "values": {"sites": {"Ca1": {"Vzz_1e21_V_per_m2": 0.9, "asymmetry": 0.83, "isotope": "43Ca", "quadrupole_coupling_size_MHz": 0.893, "highest_NQR_line_MHz": 0.177}, "Ca2": {"Vzz_1e21_V_per_m2": 1.91, "asymmetry": 0.19, "isotope": "43Ca", "quadrupole_coupling_size_MHz": 1.89, "highest_NQR_line_MHz": 0.403}, "Mg": {"Vzz_1e21_V_per_m2": -0.77, "asymmetry": 0.77, "isotope": "25Mg", "quadrupole_coupling_size_MHz": 3.68, "highest_NQR_line_MHz": 1.01}, "Au1": {"Vzz_1e21_V_per_m2": -16.3, "asymmetry": 0.4, "Vzz_axis": "towards a neighbouring Au", "isotope": "197Au", "quadrupole_coupling_size_MHz": 216, "highest_NQR_line_MHz": 111}, "Au2": {"Vzz_1e21_V_per_m2": 21.3, "asymmetry": 0.57, "Vzz_axis": "at 69° to its shortest bond (to Mg)", "isotope": "197Au", "quadrupole_coupling_size_MHz": 281, "highest_NQR_line_MHz": 148}}}, "ground_state": {"method": "r²SCAN", "program": "dft", "energy_above_hull_meV_per_atom": 35, "magnetic_order": "none"}, "notes_on_the_results": {"notes": ["By Löwdin's projections in the DFT code, Au1's d orbitals hold 9.77 electrons, and dxy + dx²−y² − (dxz + dyz)/2 − dz² is 0.00, with z along the axis of Vzz; Au2's d orbitals hold 9.74 electrons, and dxy + dx²−y² − (dxz + dyz)/2 − dz² is 0.00, with z along the axis of Vzz. These counts move charge from anions to cations, so they compare only between sites with like neighbours, and to about 0.03 electron. A positive imbalance makes Vzz more positive, but uneven p orbitals, which aren't counted, often outweigh it.", "The gradient at Au1 and Au2 is less sure than the known error says. Those of linear gold(I) were 11 to 38% too small, and those of square-planar gold(III) up to 1.9 mm/s off, most of all where the measured one is near zero.", "At Ca1, Ca2 and Mg, a coarser mesh of k-points may change the gradient by up to a quarter, or by 0.04 × 10²¹ V/m² where it is small.", "Where the asymmetry is near 1, Vzz's sign and axis say little."]}, "run_times": {"this_property": ["r²SCAN single point with electric field gradients (9 atoms, 1,920 k-points): 62 s on 16 vCPUs (Intel Xeon).", "r²SCAN single point with electric field gradients on a coarser k-mesh as a check (9 atoms, 972 k-points): 2.5 min on 4 vCPUs (Intel Xeon).", "r²SCAN single point (9 atoms, 450 k-points): 18 s on 16 vCPUs (AMD EPYC).", "Together these used 31 vCPU-minutes."]}}